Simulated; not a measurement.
{"series": "Al(iPr-amd)I2* (iPr-amd is N,N'-diisopropylacetamidinate, C8H17N2), on the clean faces of conductors", "what_changes": "the face", "about": "These values are gathered from the members' own records, and the series may have further members that aren't given here. A pair of members is compared in the methods that have both. The methods disagree on it if two put it in opposite orders, each by more than any stated margin, and it's otherwise too close to tell if one is within that margin. Signs are counted likewise. A percentage is null where the mean size is within the margin. Agreement between methods doesn't show that they're right.", "quantities": [{"quantity": "the energy of Al(iPr-amd)I2(g) → Al(iPr-amd)I2*, in eV", "methods_and_checks": ["Plane-wave PAW DFT. rev-vdW-DF2 made the structures and vibrations, from starts that learned potentials proposed, and r²SCAN+rVV10, optB88-vdW and RPBE are single points on those structures. optB88-vdW is close kin to rev-vdW-DF2, so their agreement shows little, and RPBE has no dispersion, so it binds large fragments too weakly. A star marks what is adsorbed. Each fragment is alone in its cell on a clean face, where a film that grows is crowded and rough. Energies are electronic, with no zero-point energy unless they say so. Against 9 binding energies of H, O and small molecules on Ru, Rh and Ir, derived from measurements, the mean absolute error was 0.33 eV (29% of the mean size) in rev-vdW-DF2, 0.49 (43%) in r²SCAN+rVV10, 0.33 (29%) in optB88-vdW and 0.29 (25%) in RPBE. In rev-vdW-DF2, all of them were too strong. RPBE's error is mostly that of NH₃ and two alkanes, which it binds too weakly or not at all. In rev-vdW-DF2, 7 differences between them of over 0.2 eV (0.61 on average) were 25% off, and 100% had the right sign. So rev-vdW-DF2 missed our pass mark (0.2 eV and 25%, with differences under 50% off and 85% right in sign). Trends between faces are barely tested. No measured case had a halogen, a precursor or a large ligand, or was on Mo or a compound. In all 26 whole reactions that were checked against tabulated enthalpies (of metal halides, carbonyls and RuO₄), all four methods put the way from the gaseous precursor to the film too far uphill, by a mean 1.6 to 1.9 eV a molecule (47% to 57% of the mean size). Their spread doesn't show this error, and how it's shared among the steps is unknown."], "members": [{"member": "CoAl(110)", "rev-vdW-DF2": -3.61, "r²SCAN+rVV10": -3.95, "optB88-vdW": -3.5, "RPBE": -1.48}, {"member": "Ni₂Al₃(10-11)", "note": "In DFT 3 of its 4 starts didn't stay whole, and the lowest of those became Al(iPr-amd)* + 2 I*, so this minimum may be a high and short-lived one, whose energy is no guide to how strongly the face binds it.", "rev-vdW-DF2": -2.17, "r²SCAN+rVV10": -2.15, "optB88-vdW": -2.32, "RPBE": 0.28}, {"member": "η₂-CuAl(001)", "note": "In DFT 1 of its 4 starts didn't stay whole, and the lowest of those became Al(iPr-amd)I* + I*, so this minimum may be a high and short-lived one, whose energy is no guide to how strongly the face binds it.", "rev-vdW-DF2": -1.99, "r²SCAN+rVV10": -2.07, "optB88-vdW": -2.16, "RPBE": 0.07}, {"member": "θ-CuAl₂(001)", "note": "In DFT 4 of its 5 starts didn't stay whole, and the lowest of those became Al(iPr-amd)I* + I*, so this minimum may be a high and short-lived one, whose energy is no guide to how strongly the face binds it.", "rev-vdW-DF2": -1.4, "r²SCAN+rVV10": -1.49, "optB88-vdW": -1.47, "RPBE": 1.08}, {"member": "θ-CuAl₂(101)", "note": "In DFT 2 of its 5 starts didn't stay whole, and the lowest of those became Al(iPr-amd)I* + I*, so this minimum may be a high and short-lived one, whose energy is no guide to how strongly the face binds it.", "rev-vdW-DF2": -1.34, "r²SCAN+rVV10": -1.51, "optB88-vdW": -1.46, "RPBE": 0.69}], "agreement": {"margin": 0.05, "all methods but RPBE": {"on_each_member's_sign": {"agree": 5, "disagree": 0}, "on_each_pair's_order": {"agree": 9, "disagree": 0, "too_close_to_tell": 1}}, "all methods": {"on_each_member's_sign": {"agree": 1, "disagree": 4}, "on_each_pair's_order": {"agree": 8, "disagree": 2}}, "r²SCAN+rVV10 against rev-vdW-DF2": {"on_each_member's_sign": {"agree": 5, "disagree": 0}, "on_each_pair's_order": {"agree": 9, "disagree": 0, "too_close_to_tell": 1}, "mean_difference": -0.132, "mean_absolute_difference_as_percent_of_the_mean_size": 6.7, "mean_absolute_difference_in_changes_between_members_as_percent_of_their_mean_size": 15.3}, "optB88-vdW against rev-vdW-DF2": {"on_each_member's_sign": {"agree": 5, "disagree": 0}, "on_each_pair's_order": {"agree": 9, "disagree": 0, "too_close_to_tell": 1}, "mean_difference": -0.08, "mean_absolute_difference_as_percent_of_the_mean_size": 5.9, "mean_absolute_difference_in_changes_between_members_as_percent_of_their_mean_size": 12.1}, "RPBE against rev-vdW-DF2": {"on_each_member's_sign": {"agree": 1, "disagree": 4}, "on_each_pair's_order": {"agree": 8, "disagree": 2}, "mean_difference": 2.23, "mean_absolute_difference_as_percent_of_the_mean_size": 106.1, "mean_absolute_difference_in_changes_between_members_as_percent_of_their_mean_size": 24.3}}}]}